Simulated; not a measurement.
{"formula": "Ag2AuSn2", "space_group": "P-1", "property": "Bader charges", "method": {"name": "r²SCAN, with Bader's analysis of the density", "program": "our DFT code", "known_error": "In our tests on over 100 crystals, our DFT code's and VASP's mean charges of an element differed by 0.01 e in the median, and by about 0.3 e at most, in perchlorates, where our DFT code's match a calculation with all the electrons."}, "notes": ["A Bader charge is not an oxidation state: in a salt it's usually smaller, and in an alloy it also counts how the atoms share the space.", "Our own script averages the atoms' charges, and gives any maximum of the density on a bond between two like atoms of a non-metal or metalloid to those atoms.", "Electrons between the atoms, as in an electride, count as an atom's unless the density has a maximum there.", "The values leave out spin–orbit coupling.", "The remaining notes are on the crystal's structure and ground state.", "The crystal's structure is within 0.1 Å of space group C2/m.", "r²SCAN puts grey tin, the reference for Sn, about 0.1 eV per atom too far below white tin, the metal (against the real difference in Mehl et al., arXiv:2010.07168). So a metal's formation energy can be about 0.1 eV too high for each Sn atom, as our fit to measured intermetallics also finds, with a wide scatter. That changes its energy above the hull only where elemental Sn is a competing phase."], "values": {"mean_charges_e": {"Ag": -0.08, "Au": -0.67, "Sn": 0.41}, "mean_basin_volumes_Å3": {"Ag": 19.5, "Au": 23.9, "Sn": 23.8}}, "structure": {"cell": {"a": 4.212, "b": 5.171, "c": 5.62, "alpha": 82.17, "beta": 89.79, "gamma": 65.89}, "sites": [["Ag", "2i", 0.2996, 0.3999, 0.1782], ["Au", "1a", 0, 0, 0], ["Sn", "2i", 0.392, 0.2187, 0.6844]], "relaxed_in": "r²SCAN", "starting_structure": "a calculated one from the Alexandria database"}, "ground_state": {"method": "r²SCAN", "program": "our DFT code", "energy_above_hull_meV_per_atom": 79, "magnetic_order": "none"}, "run_times": {"this_property": ["Our DFT code, r²SCAN single point with Bader charges (5 atoms, 960 k-points): 17 s on 16 vCPUs (AMD EPYC)."]}}